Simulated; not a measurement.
{"formula": "Na3Cr2PaSe6", "space_group": "C2/m", "property": "electric field gradients and quadrupole couplings", "method": {"name": "r²SCAN", "program": "dft", "known_error": "In our tests on 74 crystals, none a known magnet or with a U, 83 quadrupole couplings lay typically 10% from the measured ones, but small ones can be far off, and in four salts with nearly degenerate d orbitals Fe's Mössbauer splittings were mostly 1.6 to 3 times too large."}, "notes": ["The gradients are for atoms at rest. Vzz is the tensor's principal value of largest size. A coupling is the size of eQVzz/h, for the isotope's tabulated quadrupole moment Q (Stone, IAEA, INDC(NDS)-0833, 2021). A site's number counts its element's sites in the structure's order.", "Spin–orbit coupling is left out, which can move the gradients at and beside Pa. In our tests it moved some heavy elements' by next to nothing, and Bi's in Bi₂Se₃ by over half.", "The gradients are those of the magnetic state, whose order, uneven filling of the orbitals or slight distortion can give a site a gradient or an asymmetry that the structure's symmetry forbids. Where it makes a site's atoms differ, the largest is given. An NQR line leaves out the hyperfine field of that order, which would split it.", "The remaining notes are on the crystal's structure and ground state.", "Few compounds of Pa have been made, so a missing competing phase is likelier than usual.", "A partly filled 5f shell has several states in r²SCAN, and a calculation can end in one that is up to 0.1 eV per atom above the lowest, with another gap and another ranking of the magnetic orders.", "r²SCAN puts the filled 5f levels of protactinium too high and the empty ones too low, which can close a gap, and then makes its magnetic order unreliable.", "Without a U, r²SCAN can turn an insulating sulfide or selenide with moments into a metal, as r²SCAN did GaV₄S₈ in our tests, though most such metals had no gap in HSE06 either.", "r²SCAN can give a metal moments that are too large, or that the real one lacks, and can choose the wrong order.", "r²SCAN puts the magnetic metals Cr, Fe and Co too low in energy beside many of their compounds, so this crystal's energy above the hull may be too high."], "caution": "Some of these results are doubtful; see the notes after them.", "values": {"sites": {"Na1": {"Vzz_1e21_V_per_m2": -0.51, "asymmetry": 0.51, "Vzz_axis": "at 23° to its shortest bond (to Se)", "isotope": "23Na", "quadrupole_coupling_size_MHz": 1.28, "highest_NQR_line_MHz": 0.667}, "Na2": {"Vzz_1e21_V_per_m2": -0.41, "asymmetry": 0.52, "Vzz_axis": "at 44° to its shortest bond (to Se)", "isotope": "23Na", "quadrupole_coupling_size_MHz": 1.03, "highest_NQR_line_MHz": 0.541}, "Cr": {"Vzz_1e21_V_per_m2": -0.27, "asymmetry": 0.15, "isotope": "53Cr", "quadrupole_coupling_size_MHz": 0.97, "highest_NQR_line_MHz": 0.487}, "Pa": {"Vzz_1e21_V_per_m2": null}, "Se1": {"Vzz_1e21_V_per_m2": -10.8, "asymmetry": 0.19}, "Se2": {"Vzz_1e21_V_per_m2": -10.9, "asymmetry": 0.19}}}, "structure": {"cell": {"a": 6.778, "b": 11.739, "c": 7.291, "beta": 108.09}, "sites": [["Na", "2a", 0, 0, 0], ["Na", "4g", 0, 0.3362, 0], ["Cr", "4h", 0, 0.167, 0.5], ["Pa", "2d", 0, 0.5, 0.5], ["Se", "4i", 0.2241, 0, 0.718], ["Se", "8j", 0.2471, 0.3258, 0.7184]], "relaxed_in": "r²SCAN", "starting_structure": "a calculated one from the Alexandria database"}, "ground_state": {"method": "r²SCAN", "program": "dft", "energy_above_hull_meV_per_atom": 28, "magnetic_order": "ferromagnetic", "kind_of_order_is_decided_in_this_method": false}, "notes_on_the_results": {"notes": ["In 10²¹ V/m², Vzz comes out as +5.33 (asymmetry 0.05) at Pa. That isn't given as a value, since the f shell may be partly filled, and this calculation can't be relied on for which of its orbitals are filled.", "At Cr, Se1 and Se2, a coarser mesh of k-points may change the gradient by up to a quarter, or by 0.04 × 10²¹ V/m² where it is small.", "The remaining notes are on the crystal's structure and ground state.", "The ground state's moments on protactinium are the spins alone, without the orbital moments that spin–orbit coupling brings. The real moments on protactinium, and their order, may be quite different, or they may vanish.", "The magnetic order is undecided, since the lowest states are too close to rank with confidence."]}, "run_times": {"this_property": ["r²SCAN single point with electric field gradients, 2 runs (12 atoms, spin-polarised): 1.9 min (360 k-points) and 6.5 min (800 k-points) on 16 vCPUs (Intel Xeon)."]}}